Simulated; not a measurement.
{"material": "amorphous Ge₈S₈₃Te₉", "nominal_atomic_percent": {"Ge": 8.0, "S": 83.0, "Te": 9.0}, "how_its_cells_were_made": "A learned potential (a NEP) cooled 6 melts of about 100 atoms (starting temperature 1200 K) at 0.7 K/ps, under 0.3 GPa, and another, PET-MAD, annealed them. VASP, in r²SCAN+rVV10 without spin, then relaxed each glass's atoms and volume at 0 K. The melts were cooled under a load, which was chosen to bring six trial glasses near their measured densities. So fast a quench leaves more disorder than a real glass has, and the composition may really crystallise or unmix.", "cells": 6, "density": {"method": "The volume that VASP's r²SCAN+rVV10 gave after the learned potential's quench.", "known_error": "It was about 4% under the measured density in 32 chalcogenide glasses and films.", "g_per_cm3": 2.64}, "thermal_conductivity": {"method": "Calculated by the harmonic theory of Allen and Feldman, in r²SCAN+rVV10 without spin, by our plane-wave PAW DFT code. That relaxed each cell's atoms again at its volume, to 0.003 eV/Å, and found its force constants by perturbation theory, at 300 eV and Γ. They were interpolated to 4×4×4 wavevectors, with the long-ranged forces of the Born charges. Those forces are left out in cells 2 and 3, where the filled and empty levels at that k-point, which may be a defect's, lie within 0.5 eV, and the levels there are smeared by 0.05 eV. A mode's diffusivity sums its couplings to the others by the heat flux, and we gave that sum's delta function a Gaussian's standard deviation of 0.57 to 0.59 meV, which is four spacings of the lower half of the modes. The modes have Bose–Einstein statistics, and the structure is frozen at every temperature. Anharmonicity, the long free paths of sound waves, any electrons' heat and a film's interfaces are left out.", "known_error": "It usually reads low, and it failed its check on changes. For about 35 chalcogenide glasses and films at room temperature, it gave a median of about 0.75 of the measured value, and 0.6 to 1.15 for eight in ten. Most bulk selenides read about 0.7, as did Ge₂Sb₂Te₅, the best-measured film, while one laboratory's films and two Te-rich glasses mostly read high. It followed the changes among bulk Ge–Ga–Se glasses, but among like tellurides it did worse than assuming none. Other temperatures are unchecked, and many such glasses soften or crystallise below 600 K.", "numerical_tests": "In tests on about ten chalcogenide cells, another k-point moved the value at 300 K by up to 4%, and the recommended 500 eV by about 1% at most. Leaving out the Born charges' forces lowered it by 2 to 6%. VASP's force constants, with our own sum, gave 7% more in one cell. Twice the atoms moved GeSe₂'s by −1 ± 3%.", "cautions": ["Some of these results are doubtful; see the notes after them."], "at_300_k_w_per_m_k": 0.153, "its_standard_error_over_the_cells": 0.005, "by_cell_at_300_k_w_per_m_k": {"1": 0.153, "2": 0.148, "3": 0.156, "4": 0.136, "5": 0.171, "6": 0.154}, "thermal_diffusivity_at_300_k_mm2_per_s": 0.115, "by_temperature_w_per_m_k": {"100 K": 0.136, "150 K": 0.146, "200 K": 0.15, "250 K": 0.152, "300 K": 0.153, "400 K": 0.154, "500 K": 0.155, "600 K": 0.155}, "notes_on_the_results": {"cautions": ["In cells 2 and 6, some interpolated modes away from Γ are imaginary, and are left out."]}}, "minimum_thermal_conductivity": {"method": "Cahill and Pohl's formula, for comparison, with the speeds of sound from Voigt's averages of VASP's r²SCAN+rVV10 elastic constants. For those a learned potential proposed how the ions follow a strain.", "known_error": "It reads high. For about 35 chalcogenides, the value at 300 K was a median 1.3 times the measured one, and 1.1 to 2.1 for eight in ten. Such cells' Young's moduli average about 14% under the measured ones, so the speeds are probably a little low.", "longitudinal_and_transverse_speeds_km_per_s": [2.52, 1.35], "at_300_k_w_per_m_k": 0.31, "at_high_temperature_w_per_m_k": 0.32}, "thermodynamics": {"method": "Our harmonic sums over the same r²SCAN+rVV10 modes of our DFT code, at constant volume.", "known_error": "They weren't checked against measurements. They leave out anharmonicity, expansion, the glass transition and the configurational entropy.", "heat_capacity_j_per_g_k": {"100 K": 0.309, "150 K": 0.393, "200 K": 0.447, "250 K": 0.481, "300 K": 0.503, "400 K": 0.529, "500 K": 0.542, "600 K": 0.55}, "vibrational_entropy_at_300_k_j_per_k_and_mole_of_atoms": 33.8, "zero_point_energy_mev_per_atom": 40.3}, "vibrations": {"method": "Our sums over the same harmonic r²SCAN+rVV10 modes and Allen–Feldman diffusivities of our DFT code, with the cells pooled. A participation ratio is 1 where all atoms share a mode's energy equally.", "known_error": "They weren't checked against measurements. In four cells of various glasses, VASP's wavenumbers agreed within about 5 cm⁻¹ (root mean square). So small a cell describes the lowest band poorly, and overstates a localised mode's participation ratio.", "columns": ["per cent of the modes", "their mean diffusivity in mm²/s", "per cent of the conductivity at 300 K", "their mean participation ratio at Γ", "per cent of the infrared intensity at Γ, by the Born charges of cells 1, 4, 5 and 6"], "by_wavenumber_per_cm": {"0 to 50": [12.6, 0.347, 42.6, 0.38, 1.0], "50 to 100": [17.9, 0.197, 34.2, 0.42, 3.8], "100 to 150": [13.6, 0.101, 13.0, 0.33, 6.2], "150 to 200": [11.2, 0.059, 6.1, 0.23, 11.3], "200 to 250": [7.6, 0.023, 1.6, 0.12, 5.9], "250 to 300": [4.7, 0.007, 0.3, 0.05, 5.9], "300 to 350": [6.3, 0.011, 0.5, 0.06, 10.9], "350 to 400": [8.9, 0.018, 1.2, 0.09, 35.8], "400 to 450": [6.7, 0.007, 0.3, 0.06, 12.7], "450 to 500": [8.1, 0.004, 0.2, 0.05, 4.8], "500 to 550": [1.8, 0.001, 0.0, 0.03, 1.1], "550 to 600": [0.3, 0.0, 0.0, 0.02, 0.3], "600 to 650": [0.1, 0.0, 0.0, 0.02, 0.2], "650 to 700": [0.1, 0.0, 0.0, 0.03, 0.0]}}, "dielectric_response": {"method": "Perturbation theory in r²SCAN+rVV10 by our DFT code, on one shifted k-point, with the ions' part from the harmonic modes at Γ. One soft mode can dominate that part in a cell, so these are medians over cells 1, 4, 5 and 6.", "known_error": "These weren't checked against measurements, and defect levels in a quenched cell's gap can inflate them. In 99 chalcogenide cells the electronic constant was a median 6% above that of a method in VASP, and the static one 9%.", "electronic_dielectric_constant": 5.62, "static_dielectric_constant": 7.59, "mean_born_charges_e": {"Ge": 2.55, "S": -0.36, "Te": 1.06}}, "run_times": ["r²SCAN+rVV10 relaxation, perturbation theory with a field and Allen–Feldman sums in our DFT code, 4 runs (100 atoms): 581 to 756 s each on 16 vCPUs (AMD EPYC).", "r²SCAN+rVV10 relaxation, perturbation theory and Allen–Feldman sums in our DFT code, 2 runs (100 atoms): 439 to 556 s each on 16 vCPUs (AMD EPYC)."]}